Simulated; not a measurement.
{"formula": "Na2SO4·8H2O", "space_group": "P-1", "property": "surface energy and band edges", "of": {"face": "(1 0 0)", "terminations": ["H, with H at 0.14 Å and OH at 0.32 Å beneath it as cut", "O, with 2 H at 0.64 Å beneath it as cut"]}, "method": {"name": "r²SCAN+rVV10 on a slab", "program": "dft"}, "notes": ["The cut breaks 3.0 Na–O (2.40 Å) bonds per nm², besides 10.6 H···O (1.73 to 1.87 Å) hydrogen bonds, for the two new faces together.", "The slab's two sides differ, so its energy and stress are their means, and any pair of numbers is in the order of the terminations.", "The slab is bare and stoichiometric. A learned potential (PET-OMat) chose its cut.", "The remaining notes are on the crystal's structure and ground state.", "The gap in r²SCAN+rVV10 is typically 20 to 30% too narrow, by our tests."], "caution": "Some of these results are doubtful; see the notes after them.", "values": {"mean_surface_energy_J_per_m2": null, "ionisation_energy_eV": null, "electron_affinity_eV": null}, "structure": {"cell": {"a": 7.857, "b": 8.042, "c": 8.196, "alpha": 85.75, "beta": 85.96, "gamma": 88.37}, "sites": [["Na", "1a", 0, 0, 0], ["Na", "1f", 0.5, 0, 0.5], ["Na", "2i", 0.1353, 0.5915, 0.8183], ["H", "2i", 0.0567, 0.6631, 0.508], ["H", "2i", 0.1132, 0.4024, 0.4046], ["H", "2i", 0.1252, 0.2526, 0.7129], ["H", "2i", 0.1369, 0.1176, 0.456], ["H", "2i", 0.1661, 0.9219, 0.6911], ["H", "2i", 0.1681, 0.9443, 0.391], ["H", "2i", 0.2034, 0.3094, 0.1012], ["H", "2i", 0.2502, 0.2409, 0.9345], ["H", "2i", 0.3021, 0.9147, 0.8178], ["H", "2i", 0.3084, 0.3097, 0.6407], ["H", "2i", 0.4003, 0.0918, 0.1501], ["H", "2i", 0.4178, 0.6605, 0.454], ["H", "2i", 0.4419, 0.6507, 0.9153], ["H", "2i", 0.4643, 0.9092, 0.1698], ["H", "2i", 0.4896, 0.3307, 0.3867], ["H", "2i", 0.4935, 0.4835, 0.8376], ["S", "2i", 0.2124, 0.6688, 0.204], ["O", "2i", 0.0323, 0.3116, 0.4069], ["O", "2i", 0.1075, 0.8236, 0.2147], ["O", "2i", 0.1322, 0.5499, 0.1059], ["O", "2i", 0.1837, 0.8838, 0.805], ["O", "2i", 0.1962, 0.0104, 0.48], ["O", "2i", 0.2199, 0.3226, 0.7305], ["O", "2i", 0.2286, 0.5909, 0.374], ["O", "2i", 0.2284, 0.2048, 0.0512], ["O", "2i", 0.3866, 0.7077, 0.1301], ["O", "2i", 0.4413, 0.5938, 0.8144], ["O", "2i", 0.4843, 0.2895, 0.5027], ["O", "2i", 0.4884, 0.0206, 0.2009]], "relaxed_in": "r²SCAN+rVV10", "starting_structure": "a calculated one from the Materials Project", "slab": {"atoms": 186, "thickness_A": 23.5, "surface_cell": {"a": 8.04, "b": 8.2, "gamma": 85.7}}}, "ground_state": {"method": "r²SCAN+rVV10", "program": "dft", "energy_above_hull_meV_per_atom": 0, "magnetic_order": "none"}, "notes_on_the_results": {"notes": ["As cut, the slab has an electric field inside, from a polar cut or from charge that passes between its sides, and it wasn't relaxed. Another termination of this face needn't have one. Such a field tilts a slab's levels, and makes its energy depend on its thickness. So its figures are unreliable, and none is given as a value."], "on_the_method": {"known_error": "None applies, since it gives no value."}}, "run_times": {"this_property": ["The learned potential PET-OMat, first guess at the structure, which DFT may not use (62 atoms): 19 s on 4 vCPUs (AMD EPYC).", "The learned potential PET-OMat, screening and relaxations of candidate slabs, 5 runs: from 5.5 min (at most 128 atoms, 1 face) to 22 min (at most 128 atoms, 9 faces) on 16 vCPUs, summing to 60 min.", "r²SCAN+rVV10 relaxation in a fixed cell, 3 runs (cell with vacuum, 9 steps): from 48 s (124 atoms, 6 k-points) to 4.0 min (310 atoms, 4 k-points) on 16 vCPUs (AMD EPYC), summing to 6.4 min.", "r²SCAN+rVV10 single point, 18 runs: from 8 s (62 atoms, 3×3×3 k-mesh) to 9.2 min (186 atoms, 49 k-points, cell with vacuum) on 16 vCPUs, summing to 39 min.", "r²SCAN+rVV10 single point with band energies, 3 runs: from 7 s (62 atoms, 16 k-points, bands at 1 k-point) to 4.4 min (310 atoms, 4 k-points, bands at 14 k-points, cell with vacuum) on 16 vCPUs (AMD EPYC), summing to 4.6 min.", "HSE06 single point with band energies (62 atoms, 12 k-points, bands at 2 k-points): 23 s on 16 vCPUs (AMD EPYC).", "HSE06 single point (186 atoms, 4 k-points, cell with vacuum): 3.9 min on 16 vCPUs (AMD EPYC).", "Together these used 31 vCPU-hours.", "These runs were for 6 cuts of its faces together."]}}